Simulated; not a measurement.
{"film": "amorphous In–Ga–Zn oxide (In:Ga:Zn = 1:1:4)", "defect": "an added water molecule", "method": "Plane-wave PAW DFT in our DFT code, at the one k-point (¼, ¼, ¼) and at the film's own fixed lattice. r²SCAN found the structures, with the middle of a smooth cutoff at 330 eV in the searches and then at 540 eV. HSE06, DD-PBE0 and HISS are single points at those structures, at 510 eV. DD-PBE0 has 1/ε∞ = 0.272 of exact exchange, by the film's calculated ε∞, and HISS is a double range-separated hybrid. An even number of electrons was relaxed without spin, and then tested for a lower magnetic state in r²SCAN, but not in the hybrids. \"HSE06, relaxed\" is no single point, but has each structure converged again in HSE06. At each charge DFT relaxed starting structures about the site. Where a first round of those gave a form of the wanted sort, with an even number of electrons, a learned potential proposed more. The lowest form of that sort was taken, which needn't be the lowest in the cell. Where hops were searched, it then settled, step by step, into any lower minimum that it reaches with its charge kept, either over less than 0.2 eV or, if that minimum is no hop away, by a way no higher than its lowest hop. The film wasn't annealed about it. Only the neutral molecule was searched, whole or split into two hydroxyls. For those, each H in turn was also tried on every O within 6 Å of the chosen one, so they needn't be neighbours. The first starts lay within about 3.5 Å of the chosen O, and were followed wherever they relaxed to. No dispersion correction was added, which would lower a molecule's energy in the film. Its turning and rattling are treated as harmonic vibrations, which is crude in a wide void. A formation energy counts from the free molecule at rest. A site that has no such form, as one that traps nothing, has no value. Two sites that lead to one form count once. Each quantity is over the sites that have it in all the methods shown, if there are at least four, and a method that lacks over a fifth of its sites isn't shown. Any groups are by the metals about the defect's anion, or for a level or a filling about the O that was taken out.", "film's_making": "The film is modelled by 6 cubic, periodic and stoichiometric cells of 156 atoms, with no surface and no hydrogen of their own. A learned potential cooled each from a melt, at 10 K/ps from 1,900 to 700 K, at no pressure. 2 more of this film's cells were dropped for beginning to crystallise. r²SCAN relaxed the cells to zero pressure, though a cube keeps a shear stress of about 1 GPa, and aged them: it put a vacancy (neutral, and +2) or a proton at each O, or a hydride beside each metal atom, relaxed, undid that and relaxed again, and kept any form that was over 0.04 eV lower with no O–O or metal–metal bond. A wider search can still find lower ones. A sputtered or ALD film isn't made so, and its structure may differ.", "known_errors": {"levels": "At 30 sites of ten such defects in three compositions, r²SCAN's search was repeated with up to twice the starts and other random shakes. Of their 55 forms, 51 kept their energy within 0.05 eV. The other four differed by 0.3 to 0.5 eV (20 to 35% of r²SCAN's mean gap), two each way, so a search can miss a lower form. In cells four times as large, relaxed again in r²SCAN at the lower cutoff and with no new search, 55 formation energies moved by 0.13 eV, and 39 levels by 0.12 (root mean squares; both about 9% of that gap). Those of charged added O, of two holes and of two trapped electrons moved by up to 0.5. At the same structures, 16 r²SCAN levels differed in VASP by 0.04 eV, and 47 formation energies by 0.08 (root mean squares; 3 and 6% of that gap)."}, "lab_check": {"levels": "No energy or level of this defect in an amorphous film was compared with a measurement, so those and their trends with composition are unchecked. In crystals, the enthalpies of making Zn(OH)₂, GaOOH and In(OH)₃ from their metals' oxides and water vapour were compared with measured ones, at 298 K and with r²SCAN's harmonic modes. HSE06's were 20% off (0.14 eV for each H₂O; a root mean square), within our bar of 0.2 eV, DD-PBE0's 19%, HISS's 18% and r²SCAN's 6%. HSE06's changes between metals were off by 97% of the measured changes (0.2 eV), which misses our bar of 50%, mostly as it binds GaOOH's water too weakly. The other hybrids' were about as far off, and r²SCAN's by 25%."}, "density_g/cm³": 5.7, "sites": "6 in 6 cells, each an O that was chosen beside its cell's widest void", "of_which_are_in_a_lower_form_of_their_cell,_to_which_the_defect_led,_and_needn't_be_typical": 2}